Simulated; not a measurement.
{"formula": "C21H16Cl2O", "space_group": "C2/c", "property": "relaxed structure and formation energy", "method": {"name": "r²SCAN+rVV10", "program": "dft", "known_error": "On molecular and organic crystals with hydrogen in our tests, none with a Hubbard U, it put 14 formation energies 0.1 eV per atom below their measured enthalpies, and made volumes 5% too small, on average. Its competing phases and elements may have used any of our builds. Put on one zero, their energies agreed within 0.13 meV per atom in nine of ten, but about one magnetic run in fifty ended in another state."}, "notes": ["The hull is built from a list of measured and predicted phases of these elements, in the same method. Most of those were relaxed by a learned potential and then loosely by DFT, which in a few left the potential's cell as it was.", "The formation energy leaves out zero-point energy, which matters with so much hydrogen.", "The cohesive energy is relative to free atoms, and not to free molecules.", "An organic compound can lie far above the hull and still keep, since its bonds change only over high barriers.", "The groups are judged by their atoms' distances, and leave out bonds to metals.", "A label such as C1 counts that element's sites, in the structure's order.", "The formation energy is relative to graphite, H₂ molecules, O₂ molecules and Cl₂ molecules.", "Our list of phases has no other structure of this formula, so none was compared."], "caution": "Some of these results are doubtful; see the notes after them.", "values": {"formation_energy_eV_per_atom": -0.06, "energy_above_hull_meV_per_atom": 189, "cohesive_energy_eV_per_atom": 5.18, "band_gap_eV": 1.67, "gap_is_direct": false, "least_direct_gap_eV": 1.68, "density_g_per_cm3": 1.48, "volume_Å3_per_atom": 9.96, "magnetic_order": "none", "covalent_groups_of_non_metals_per_formula_unit": {"C21H16Cl2O": 1}, "dimensions_of_bonding": 0, "is_polar": false, "nearest_neighbours_Å": {"C–H": 1.08, "C–O": 1.24, "C–C": 1.36, "C–Cl": 1.73}, "neighbours": {"C1, C2, C5 and C6": "3 C at 1.36 to 1.49 Å", "C3": "1 O at 1.24 Å and 2 C at 1.46 Å", "C4, C7, C9, C10 and C12": "1 H at 1.08 Å and 2 C at 1.36 to 1.44 Å (C–C–C 119 to 123°)", "C8": "3 H at 1.09 Å and 1 C at 1.49 Å", "C11": "2 C at 1.39 Å (121° apart) and 1 Cl at 1.73 Å", "H1, H2, H3, H4, H5, H6, H7 and H8": "1 C at 1.08 to 1.09 Å", "O": "1 C at 1.24 Å", "Cl": "1 C at 1.73 Å"}, "lowest_mixture_of_other_formulas": [{"formula": "C", "share_of_atoms": 0.45}, {"formula": "CH4", "space_group": "I-43m", "share_of_atoms": 0.375, "formation_energy_eV_per_atom": -0.258, "structure_is_from": "the Materials Project"}, {"formula": "(H3O)Cl", "space_group": "R3m", "share_of_atoms": 0.125, "formation_energy_eV_per_atom": -0.969, "structure_is_from": "the Materials Project"}, {"formula": "HCl", "space_group": "Cmc2_1", "share_of_atoms": 0.05, "formation_energy_eV_per_atom": -0.632, "structure_is_from": "the Materials Project"}], "energy_above_that_mixture_meV_per_atom": 189}, "structure": {"cell": {"a": 19.74, "b": 10.766, "c": 7.497, "beta": 89.77}, "sites": [["C", "4e", 0, 0.0049, 0.25], ["C", "4e", 0, 0.1349, 0.25], ["C", "4e", 0, 0.4023, 0.25], ["C", "8f", 0.0565, 0.2052, 0.1824], ["C", "8f", 0.0571, 0.3314, 0.1775], ["C", "8f", 0.0632, 0.0666, 0.7399], ["C", "8f", 0.065, 0.1832, 0.6555], ["C", "8f", 0.1136, 0.4033, 0.0942], ["C", "8f", 0.1232, 0.0243, 0.8204], ["C", "8f", 0.1236, 0.2533, 0.6485], ["C", "8f", 0.1817, 0.2085, 0.7301], ["C", "8f", 0.1821, 0.0943, 0.8165], ["H", "8f", 0.02, 0.2199, 0.5926], ["H", "8f", 0.0983, 0.1553, 0.1216], ["H", "8f", 0.0937, 0.4611, -0.0136], ["H", "8f", 0.123, 0.0625, 0.3933], ["H", "8f", 0.1237, 0.3423, 0.582], ["H", "8f", 0.1368, 0.4656, 0.1919], ["H", "8f", 0.1524, 0.3417, 0.0408], ["H", "8f", 0.2274, 0.062, 0.8829], ["O", "4e", 0, 0.5177, 0.25], ["Cl", "8f", 0.246, 0.2004, 0.2695]], "relaxed_in": "r²SCAN+rVV10", "before_relaxation": {"source": "a measured one from the Crystallography Open Database", "space_group": "C2/c", "cell": {"a": 19.84, "b": 10.81, "c": 7.782, "beta": 90}, "sites": [["C", "4e", 0, 0.0018, 0.25], ["C", "4e", 0, 0.1296, 0.25], ["C", "4e", 0, 0.3963, 0.25], ["C", "8f", 0.0569, 0.2007, 0.1865], ["C", "8f", 0.0572, 0.3254, 0.1806], ["C", "8f", 0.0632, 0.0709, 0.7379], ["C", "8f", 0.0646, 0.1835, 0.6488], ["C", "8f", 0.1135, 0.3977, 0.1003], ["C", "8f", 0.1222, 0.0329, 0.822], ["C", "8f", 0.1227, 0.2543, 0.6406], ["C", "8f", 0.1799, 0.2137, 0.7251], ["C", "8f", 0.1805, 0.1038, 0.8162], ["H", "8f", 0.025, 0.2119, 0.593], ["H", "8f", 0.0956, 0.1574, 0.1472], ["H", "8f", 0.096, 0.4459, 0.0034], ["H", "8f", 0.1223, 0.0428, 0.384], ["H", "8f", 0.1233, 0.3297, 0.5779], ["H", "8f", 0.133, 0.4538, 0.1858], ["H", "8f", 0.1484, 0.3407, 0.0592], ["H", "8f", 0.2202, 0.0773, 0.8738], ["O", "4e", 0, 0.5103, 0.25], ["Cl", "8f", 0.2484, 0.1936, 0.2767]]}}, "measured": ["Measured at 100 K: a = 19.840 Å, b = 10.810 Å, c = 7.782 Å and β = 90.00° (Nath and Nangia, Crystal Growth & Design, 2012; COD 4506872). The relaxed volume is 4.5% smaller. In the measured cell, the relaxed fractional coordinates put every atom but H within 0.11 Å of its measured place, and every H within 0.23 Å. A measured place of H is often rough, above all where it was found with X-rays, which hardly see H and put it too near the atom that it is bonded to."], "notes_on_the_results": {"notes": ["DFT reaches this structure both by itself and after a learned potential has taken the relaxation's first steps. No distortion of lower symmetry was looked for, except any that an order of spins or orbitals brings, so the crystal may be unstable against one.", "The strongest bonds, judged by their lengths, form separate C₂₁H₁₆OCl₂ groups, and the shortest contact between those is H–H at 2.24 Å. Between atoms other than H it is C–C at 3.34 Å.", "No moments survive from a start with parallel spins.", "The band gap is indirect, from a point near k = (0, 0.4, 0) to the zone-boundary point k = (0.5, 0.5, 0). At their nearest, the two edges' k-points lie 0.17 Å⁻¹ apart. The least direct gap lies at a point near k = (0, 0.47, 0). Here k is in the reciprocal axes of the conventional cell.", "In our tests on crystals of molecules, so narrow a gap in r²SCAN+rVV10 was typically 25 to 40% narrower than HSE06's, which may itself be too narrow."]}, "run_times": {"relaxation_and_ground_state": ["The learned potential PET-MAD, first guess at the structure, which DFT may not use (80 atoms): 28 s on 4 vCPUs (AMD EPYC).", "r²SCAN+rVV10 single point, 2 runs (80 atoms, 18 k-points, spin-polarised): 11 to 24 s each on 16 vCPUs.", "r²SCAN+rVV10 relaxation, 4 runs (80 atoms): from 7 s (18 k-points, 2 steps) to 47 s (18 k-points, 14 steps) on 16 vCPUs, summing to 1.7 min.", "r²SCAN+rVV10 single point with band energies, 3 runs (80 atoms, 18 k-points): from 12 s (bands at 15 k-points) to 23 s (bands at 33 k-points) on 16 vCPUs, summing to 49 s.", "Together these used 52 vCPU-minutes."]}}